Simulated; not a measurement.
{"formula": "C6H14N8O10S", "space_group": "C2/c", "property": "electric field gradients and quadrupole couplings", "method": {"name": "r²SCAN+rVV10", "program": "dft", "known_error": "In our tests on 74 crystals, 83 quadrupole couplings of various elements lay typically 10% from the measured ones, and within 25% four times in five, though small ones can be far off."}, "notes": ["The gradients are for atoms at rest. Vzz is the tensor's principal value of largest size. A coupling is the size of eQVzz/h, for the isotope's tabulated quadrupole moment Q (Stone, IAEA, INDC(NDS)-0833, 2021). A site's number counts its element's sites in the structure's order.", "Our tests had no ²H, and no ¹⁴N in a molecule. Where water or a CH₃, NH₃ or NH₄ group turns, a measured coupling is an average, and can be far smaller.", "The remaining notes are on the crystal's structure and ground state.", "In a crystal of molecules, the gap in r²SCAN+rVV10 was typically 35 to 45% narrower than by G₀W₀ in our tests."], "caution": "Some of these results are doubtful; see the notes after them.", "values": {"sites": {"C1": {"Vzz_1e21_V_per_m2": 1.34, "asymmetry": 0.78}, "C2": {"Vzz_1e21_V_per_m2": -1.84, "asymmetry": 0.07}, "C3": {"Vzz_1e21_V_per_m2": 3.19, "asymmetry": 0.56}, "H1": {"Vzz_1e21_V_per_m2": 2.98, "asymmetry": 0.22, "isotope": "2H", "quadrupole_coupling_size_MHz": 0.206, "highest_NQR_line_MHz": 0.166}, "H2": {"Vzz_1e21_V_per_m2": 3.31, "asymmetry": 0.17, "isotope": "2H", "quadrupole_coupling_size_MHz": 0.228, "highest_NQR_line_MHz": 0.181}, "H3": {"Vzz_1e21_V_per_m2": 1.87, "asymmetry": 0.24, "isotope": "2H", "quadrupole_coupling_size_MHz": 0.13, "highest_NQR_line_MHz": 0.105}, "H4": {"Vzz_1e21_V_per_m2": 2.47, "asymmetry": 0.24, "isotope": "2H", "quadrupole_coupling_size_MHz": 0.171, "highest_NQR_line_MHz": 0.138}, "H5": {"Vzz_1e21_V_per_m2": 1.58, "asymmetry": 0.19, "isotope": "2H", "quadrupole_coupling_size_MHz": 0.109, "highest_NQR_line_MHz": 0.087}, "H6": {"Vzz_1e21_V_per_m2": 3.53, "asymmetry": 0.12, "isotope": "2H", "quadrupole_coupling_size_MHz": 0.244, "highest_NQR_line_MHz": 0.191}, "H7": {"Vzz_1e21_V_per_m2": 3.54, "asymmetry": 0.11, "isotope": "2H", "quadrupole_coupling_size_MHz": 0.245, "highest_NQR_line_MHz": 0.19}, "O1": {"Vzz_1e21_V_per_m2": 13.2, "asymmetry": 0.1, "isotope": "17O", "quadrupole_coupling_size_MHz": 8.17, "highest_NQR_line_MHz": 2.45}, "O2": {"Vzz_1e21_V_per_m2": 13.6, "asymmetry": 0.22, "isotope": "17O", "quadrupole_coupling_size_MHz": 8.42, "highest_NQR_line_MHz": 2.5}, "O3": {"Vzz_1e21_V_per_m2": -14.4, "asymmetry": 0.22, "isotope": "17O", "quadrupole_coupling_size_MHz": 8.91, "highest_NQR_line_MHz": 2.65}, "O4": {"Vzz_1e21_V_per_m2": 12.3, "asymmetry": 0.03, "isotope": "17O", "quadrupole_coupling_size_MHz": 7.61, "highest_NQR_line_MHz": 2.28}, "O5": {"Vzz_1e21_V_per_m2": -13.7, "asymmetry": 0.69, "isotope": "17O", "quadrupole_coupling_size_MHz": 8.5, "highest_NQR_line_MHz": 2.37}, "N1": {"Vzz_1e21_V_per_m2": -8.14, "asymmetry": 0.46, "Vzz_axis": "at 87° to the line to its nearest atom, an H", "isotope": "14N", "quadrupole_coupling_size_MHz": 4.02, "highest_NQR_line_MHz": 3.48}, "N2": {"Vzz_1e21_V_per_m2": -4.83, "asymmetry": 0.97, "isotope": "14N", "quadrupole_coupling_size_MHz": 2.39, "highest_NQR_line_MHz": 2.37}, "N3": {"Vzz_1e21_V_per_m2": -7.25, "asymmetry": 0.99, "isotope": "14N", "quadrupole_coupling_size_MHz": 3.58, "highest_NQR_line_MHz": 3.57}, "N4": {"Vzz_1e21_V_per_m2": -8.54, "asymmetry": 0.82, "Vzz_axis": "at 35° to its shortest bond (to C)", "isotope": "14N", "quadrupole_coupling_size_MHz": 4.22, "highest_NQR_line_MHz": 4.03}, "S": {"Vzz_1e21_V_per_m2": -1.47, "asymmetry": 0.7, "isotope": "33S", "quadrupole_coupling_size_MHz": 2.47, "highest_NQR_line_MHz": 1.33}}}, "structure": {"cell": {"a": 18.433, "b": 5.848, "c": 13.315, "beta": 109.28}, "sites": [["C", "8f", 0.096, 0.0425, 0.0318], ["C", "8f", 0.1461, 0.2342, 0.4681], ["C", "8f", 0.171, 0.3678, 0.3913], ["H", "8f", 0.0439, 0.3409, 0.9768], ["H", "8f", 0.0539, 0.2843, 0.1102], ["H", "8f", 0.0955, 0.0599, 0.8702], ["H", "8f", 0.1131, 0.1415, 0.6767], ["H", "8f", 0.2236, 0.3433, 0.8805], ["H", "8f", 0.219, 0.4524, 0.1325], ["H", "8f", 0.2206, 0.2955, 0.2259], ["O", "8f", 0.0122, 0.4929, 0.8461], ["O", "8f", 0.0685, 0.203, 0.7654], ["O", "8f", 0.1586, 0.2958, 0.301], ["O", "8f", 0.2063, 0.4448, 0.9329], ["O", "8f", 0.2493, 0.3308, 0.1778], ["N", "8f", 0.0594, 0.2314, 0.0403], ["N", "8f", 0.1107, 0.0277, 0.444], ["N", "8f", 0.1244, 0.12, 0.6059], ["N", "8f", 0.1551, 0.2951, 0.5658], ["S", "4e", 0, 0.6469, 0.25]], "relaxed_in": "r²SCAN+rVV10", "starting_structure": "a measured one from the Crystallography Open Database"}, "ground_state": {"method": "r²SCAN+rVV10", "program": "dft", "energy_above_hull_meV_per_atom": 111, "magnetic_order": "none"}, "notes_on_the_results": {"notes": ["By Löwdin's projections, N1's p orbital along the axis of Vzz holds 1.67 electrons, and the two across it 1.29 each on average; N3's p orbital along the axis of Vzz holds 1.53 electrons, and the two across it 1.18 each on average; N4's p orbital along the axis of Vzz holds 1.51 electrons, and the two across it 1.12 each on average. These counts move charge from anions to cations, so they compare only between sites with like neighbours, and to about 0.03 electron. In our tests such counts followed large changes of a gradient, but not always those of about 10%.", "Where the asymmetry is near 1, Vzz's sign and axis say little."]}, "run_times": {"this_property": ["r²SCAN+rVV10 single point with electric field gradients (78 atoms, 81 k-points): 52 s on 16 vCPUs (Intel Xeon).", "r²SCAN+rVV10 single point (78 atoms, 81 k-points): 27 s on 16 vCPUs (AMD EPYC).", "Together these used 21 vCPU-minutes."]}}